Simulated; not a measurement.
{"formula": "Ba5Mo2O10", "space_group": "Cc", "property": "dielectric response", "method": {"name": "r²SCAN+U (U = 2.7 eV on Mo) finite displacements for the vibrations and the Born charges, by forces and Berry phases, and PBEsol+U (U = 4.38 eV on Mo) perturbation theory for the electronic permittivity, at 0 K, in its magnetic order", "program": "dft", "known_error": "In our tests on magnetic insulators, nearly all with a U, PBEsol's electronic permittivity on its own structures was typically 17% above the measured one (17 crystals, whose mean errors ran from 5 to 40%), and in CrN, where it stood in as it does here, both permittivities were about 35% above those of one measured film, but no tested crystal had a moment on a 4d or 5d metal."}, "notes": ["The indices and the reflectance, at normal incidence, hold well below the gap and above the vibrations, and the polarisability is by Clausius and Mossotti's relation. A single permittivity is a mean over directions, and the single index and the reflectance follow from the mean electronic permittivity. The principal indices are listed lowest first, and the birefringence is their spread.", "Tensors have x along a and y in the plane of a and b, and a Born tensor is that of the atom at its site's listed position, with a row for each direction of the field. An element's sites are numbered in the structure's order.", "The listed frequencies are harmonic, at Γ and transverse, with each degenerate set given once. Stability away from Γ wasn't calculated.", "The static permittivity is for a cell that keeps its shape, so it leaves out any part from a piezoelectric strain.", "The remaining notes are on the crystal's structure and ground state.", "The gap in r²SCAN+U may be too narrow, but a U on Mo or W can also open a gap in a crystal that is really a metal.", "r²SCAN+U can choose the wrong magnetic order, or give one to a crystal that really has none.", "A U can give moments to a compound with one d electron that really has none, as it does the metal SrVO₃, and VO₂, whose ions really pair."], "caution": "Some of these results are doubtful; see the notes after them.", "values": {"static_permittivity": 24.6, "electronic_permittivity": 4.83, "ionic_permittivity": 19.8, "refractive_index": 2.2, "principal_refractive_indices": [2.166, 2.176, 2.249], "birefringence": 0.083, "reflectance_below_the_gap": 0.14, "electronic_polarisability_Å3_per_formula_unit": 38.2, "static_permittivity_tensor": [[25.9, 0, 0.8], [0, 28.5, 0], [0.8, 0, 19.4]], "electronic_permittivity_tensor": [[4.69, 0, 0.04], [0, 4.74, 0], [0.04, 0, 5.05]], "born_charges_e": [{"site": "Ba1", "mean": 2.75, "tensor": [[2.69, -0.06, 0.08], [-0.04, 2.76, -0.2], [0.14, -0.27, 2.79]]}, {"site": "Ba2", "mean": 2.73, "tensor": [[2.75, 0.13, -0.03], [0.14, 2.71, -0.12], [-0.1, -0.24, 2.75]]}, {"site": "Ba3", "mean": 2.71, "tensor": [[3.05, -0.03, 0.23], [0, 3.09, 0.11], [0.07, 0.04, 1.98]]}, {"site": "Ba4", "mean": 3.11, "tensor": [[2.5, 0.15, 0.2], [0.11, 2.95, -0.07], [0.27, 0.11, 3.88]]}, {"site": "Ba5", "mean": 3.07, "tensor": [[2.89, 0.1, -0.04], [0.07, 2.38, -0.14], [-0.01, -0.04, 3.94]]}, {"site": "Mo1", "mean": 5.25, "tensor": [[4.79, -0.54, 0.03], [-0.41, 5.52, 0.03], [0.19, 0.26, 5.45]]}, {"site": "Mo2", "mean": 5.09, "tensor": [[5.27, 0.1, 0.18], [0.08, 4.65, -0.13], [-0.02, -0.29, 5.36]]}, {"site": "O1", "mean": -2.36, "tensor": [[-2.44, -0.55, -0.14], [-0.64, -2.04, -0.08], [-0.12, -0.08, -2.59]]}, {"site": "O2", "mean": -2.49, "tensor": [[-3.07, 1.15, 0.96], [1.07, -2.25, -0.55], [0.82, -0.49, -2.14]]}, {"site": "O3", "mean": -2.39, "tensor": [[-3.11, 0.64, -1.13], [0.63, -1.74, 0.54], [-0.96, 0.44, -2.33]]}, {"site": "O4", "mean": -2.45, "tensor": [[-3.0, 0.7, 1.0], [0.84, -1.88, -0.75], [1.0, -0.55, -2.47]]}, {"site": "O5", "mean": -2.35, "tensor": [[-2.51, -0.49, -0.04], [-0.41, -1.79, -0.27], [0.04, -0.04, -2.75]]}, {"site": "O6", "mean": -2.63, "tensor": [[-2.8, 0.73, -1.1], [0.67, -2.26, 0.58], [-1.18, 0.67, -2.82]]}, {"site": "O7", "mean": -2.69, "tensor": [[-2.34, -0.09, 0.01], [-0.09, -2.45, -0.02], [-0.11, 0.07, -3.28]]}, {"site": "O8", "mean": -2.33, "tensor": [[-1.56, 0.01, 0.04], [0.04, -2.84, 0.19], [0.04, 0.22, -2.58]]}, {"site": "O9", "mean": -2.55, "tensor": [[-1.71, -0.02, -0.23], [-0.14, -3.29, 1.21], [0, 1.26, -2.64]]}, {"site": "O10", "mean": -2.48, "tensor": [[-1.4, -0.2, -0.01], [-0.21, -3.5, -1.44], [-0.08, -1.16, -2.53]]}], "infrared_active_frequencies_cm-1": [34, 37, 43, 44, 56, 57, 60, 65, 66, 76, 77, 78, 83, 85, 88, 93, 93, 94, 95, 96, 99, 99, 101, 101, 107, 109, 112, 113, 116, 117, 118, 119, 120, 121, 126, 127, 130, 131, 134, 145, 149, 153, 156, 165, 165, 172, 172, 179, 183, 186, 191, 220, 223, 224, 229, 236, 237, 252, 254, 278, 279, 290, 301, 309, 325, 329, 338, 347, 349, 353, 359, 371, 375, 378, 397, 397, 403, 420, 423, 438, 438, 468, 470, 521, 545, 546, 551, 552, 563, 563, 579, 581, 588, 608, 610, 729, 762, 774, 776], "permittivity_that_each_adds": [0.05, 0.49, 0.0, 0.34, 0.15, 0.08, 0.0, 0.99, 0.82, 0.01, 0.26, 0.19, 0.01, 0.09, 0.2, 0.95, 0.71, 0.59, 0.0, 0.24, 0.04, 0.0, 0.67, 0.14, 0.16, 0.85, 0.33, 0.37, 0.89, 0.01, 0.11, 0.98, 0.38, 0.03, 0.14, 0.02, 0.99, 0.21, 0.18, 0.0, 0.25, 0.58, 0.0, 1.43, 0.0, 0.03, 0.09, 0.17, 0.27, 0.01, 0.15, 0.0, 0.09, 0.05, 0.07, 0.11, 0.0, 0.03, 0.1, 0.05, 0.08, 0.84, 0.01, 0.67, 0.0, 0.03, 0.11, 0.03, 0.1, 0.01, 0.01, 0.0, 0.02, 0.03, 0.01, 0.0, 0.0, 0.02, 0.02, 0.03, 0.07, 0.06, 0.22, 0.28, 0.13, 0.08, 0.0, 0.01, 0.16, 0.1, 0.03, 0.12, 0.02, 0.17, 0.05, 0.09, 0.0, 0.01, 0.0], "other_optical_frequencies_cm-1": [], "highest_polar_longitudinal_frequency_cm-1": 777}, "structure": {"cell": {"a": 6.073, "b": 10.513, "c": 17.877, "beta": 90.46}, "sites": [["Ba", "4a", 0, 0, 0], ["Ba", "4a", 0.0042, -0.0027, 0.2283], ["Ba", "4a", 0.0137, 0.3365, 0.1156], ["Ba", "4a", 0.0079, 0.3164, 0.8825], ["Ba", "4a", 0.0249, 0.3458, 0.3451], ["Mo", "4a", 0.0117, 0.333, 0.5349], ["Mo", "4a", 0.4984, 0.1658, 0.1919], ["O", "4a", 0.2181, 0.4185, 0.6145], ["O", "4a", 0.2468, 0.2428, 0.4948], ["O", "4a", 0.234, 0.2732, 0.7454], ["O", "4a", 0.2493, 0.231, 0.2424], ["O", "4a", 0.2805, 0.098, 0.1085], ["O", "4a", 0.3033, 0.2594, 0.9726], ["O", "4a", 0.431, 0.4283, 0.364], ["O", "4a", 0.4908, 0.3153, 0.1175], ["O", "4a", 0.461, 0.0068, 0.2458], ["O", "4a", 0.4877, 0.0174, 0.9799]], "relaxed_in": "r²SCAN+U (U = 2.7 eV on Mo)", "starting_structure": "a guess, made by putting other elements into another crystal's structure, and relaxing or resizing it with learned potentials"}, "ground_state": {"method": "r²SCAN+U", "program": "dft", "energy_above_hull_meV_per_atom": 30, "magnetic_order": "antiferromagnetic"}, "notes_on_the_results": {"notes": ["Perturbation theory here doesn't take r²SCAN with spin, so the electronic permittivity is PBEsol+U's, on the same structure. HSE06 gave no electronic permittivity. One of its runs stopped before its end. So PBEsol stood in for HSE06, with a U of 4.38 eV on Mo. In our tests PBEsol+U's value was 8 to 34% above HSE06's in seven magnets, and 81% in one with a narrow gap, so it doesn't compare well with another crystal's in HSE06.", "Of the 19.8 that the ions add to the mean permittivity, 1.43 comes from the vibration at 165 cm⁻¹ (kinetic energy 43% O, 41% Ba and 16% Mo). The lowest vibration that adds 0.1 or more is at 37 cm⁻¹ (67% Ba, 17% O and 16% Mo), and adds 0.49. The polar vibrations' mean frequency, weighted by what each adds and taken over inverse squares, is 98 cm⁻¹.", "The lowest optical vibration's kinetic energy is 61% Ba, 22% O and 17% Mo, and the highest one's 95% O.", "For comparison, the crystal was relaxed again and calculated wholly in PBEsol, with a U of 4.38 eV on Mo. Its volume there is 2.5% smaller. Its gap on the k-mesh is then 1.45 eV. That gives a mean electronic permittivity of 4.88 and a static one of 25.0, with the lowest vibration at 33 cm⁻¹. That relaxation, and any run in PBEsol with phonons or Berry phases, count in this record's times, but not in its values.", "The remaining notes are on the crystal's structure and ground state.", "A U works against bonds between atoms of Mo or W, and favours moments in their place. In this crystal, atoms of Mo or W have moments, and their polyhedra share edges or faces. Not all such neighbours really bond. But if these do, their moments, their couplings and the gap may be false, and a form with shorter bonds may be more stable. An oxide may also seem much more stable than it is: of 36 with such moments, the U lowered the energy above the hull in 28, and by over 100 meV per atom in 11."]}, "run_times": {"this_property": ["r²SCAN+U finite-difference Γ-point phonons with their ground state (68 atoms, 16 k-points, spin-polarised): 5.7 h on 16 vCPUs (Intel Xeon).", "r²SCAN+U single point with Berry-phase polarisation, 103 runs (68 atoms, 30 k-points, spin-polarised): 1.7 to 7.5 min each on 16 vCPUs, summing to 7.5 h.", "HSE06 single point (68 atoms, 6 k-points, spin-polarised): 77 min on 16 vCPUs (Intel Xeon).", "HSE06 DFPT permittivity and Born charges with their ground state, unfinished (68 atoms, 6 k-points, spin-polarised): 10 h on 32 vCPUs (Intel Xeon).", "PBEsol+U single point, 4 runs (68 atoms, spin-polarised): from 33 s to 1.9 min (both of those: 36 k-points) on 16 vCPUs, summing to 4.6 min.", "PBEsol+U search for the lowest filling of the orbitals (68 atoms, 4 k-points, spin-polarised, light settings): 5.1 min on 16 vCPUs (Intel Xeon).", "PBEsol+U single point with band energies, 4 runs (68 atoms, 36 k-points, spin-polarised): from 77 s (bands at 16 k-points) to 4.6 min (bands at 37 k-points) on 16 vCPUs, summing to 12 min.", "PBEsol+U DFPT permittivity and Born charges with their ground state (68 atoms, 24 k-points, further k-points of its own for the field's response, spin-polarised): 7.0 min on 16 vCPUs (Intel Xeon).", "PBEsol+U relaxation (68 atoms, 12 k-points, spin-polarised, 12 steps): 97 s on 16 vCPUs (Intel Xeon).", "PBEsol+U DFPT Γ-point phonons, permittivity and Born charges with their ground state (68 atoms, 30 k-points, further k-points of its own for the field's response, spin-polarised): 3.1 h on 16 vCPUs (Intel Xeon).", "Together these used 612 vCPU-hours."]}}